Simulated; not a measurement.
{"series": "recombinative desorption, as the site's atoms change (reaction: Br* + H* → HBr(g); crystal: Si; face: (001)-2×1 with unrebonded SB steps; cover of the other sites: H; site: two neighbouring atoms of a step's edge)", "what_changes": "the site's atoms", "about": "These values are gathered from the members' own records, and the series may have further members that aren't given here. A pair of members is compared in the methods that have both. The methods disagree on it if two put it in opposite orders, each by more than any stated margin, and it's otherwise too close to tell if one is within that margin. Signs are counted likewise. A percentage is null where the mean size is within the margin. Agreement between methods doesn't show that they're right.", "quantities": [{"quantity": "the largest rise on the whole way from the reactants to the products, any desorption included, in eV", "methods_and_checks": [{"for": ["at two neighbouring atoms of a step's edge (Ge–Br and Ge–H)"], "about": "Plane-wave PAW DFT on slabs in the DFT code, with no zero-point terms. A learned potential proposed the structures, r²SCAN+rVV10 converged them, and any other method is a single point on those. This sort of step missed our check against measurements. Against 6 measured barriers to the desorption of H₂ from Si, Ge and diamond, and of HCl and HBr from Ge, with zero-point terms added and the lowest of our mechanisms for each, r²SCAN+rVV10 was off by 0.33 eV on average (15% of their mean size), and too high in 4. On the same structures the error was 0.34 eV (15%) in HSE06-D3(BJ), 0.43 eV (19%) in rev-vdW-DF2, 0.49 eV (21%) in RPBE. Of 8 differences over 0.3 eV between those cases, r²SCAN+rVV10 had the right sign in 8, and was off by 0.63 eV (39%) on average. Most of the references rest on desorption peaks with an assumed prefactor, and are uncertain by about 15%. The largest misses, on diamond, are each for one mechanism. RPBE has no dispersion term, so can put a state that dispersion binds, as it does a large adsorbed molecule, far too high. The methods' agreement is therefore also counted without it. A value “on a cluster” is a hybrid's on the slab, corrected to the named method on a cluster that is cut from it, and so isn't independent of that hybrid's."}, {"for": ["at two neighbouring atoms of a step's edge (Si–Br and Ge–H)", "at two neighbouring atoms of a step's edge (Si–Br and Si–H)"], "about": "Plane-wave PAW DFT on slabs in the DFT code, with no zero-point terms. A learned potential proposed the structures, r²SCAN+rVV10 converged them, and any other method is a single point on those. This sort of step missed our check against measurements. Against 6 measured barriers to the desorption of H₂ from Si, Ge and diamond, and of HCl and HBr from Ge, with zero-point terms added and the lowest of our mechanisms for each, r²SCAN+rVV10 was off by 0.33 eV on average (15% of their mean size), and too high in 4. On the same structures the error was 0.34 eV (15%) in HSE06-D3(BJ), 0.43 eV (19%) in rev-vdW-DF2, 0.49 eV (21%) in RPBE. Of 8 differences over 0.3 eV between those cases, r²SCAN+rVV10 had the right sign in 8, and was off by 0.63 eV (39%) on average. Most of the references rest on desorption peaks with an assumed prefactor, and are uncertain by about 15%. The largest misses, on diamond, are each for one mechanism. RPBE has no dispersion term, so can put a state that dispersion binds, as it does a large adsorbed molecule, far too high. The methods' agreement is therefore also counted without it."}], "members": [{"member": "at two neighbouring atoms of a step's edge (Ge–Br and Ge–H)", "note": "Its own record lists a doubt.", "r²SCAN+rVV10": 2.54, "HSE06-D3(BJ)": 2.64, "rev-vdW-DF2": 2.45, "RPBE": 1.88}, {"member": "at two neighbouring atoms of a step's edge (Si–Br and Ge–H)", "note": "No saddle was found. Its own record lists a doubt.", "r²SCAN+rVV10": 2.88, "HSE06-D3(BJ)": 2.97, "rev-vdW-DF2": 2.79, "RPBE": 2.22}, {"member": "at two neighbouring atoms of a step's edge (Si–Br and Si–H)", "note": "No saddle was found, and the barrier is unknown."}], "agreement": {"margin": 0.03, "all methods but RPBE": {"on_each_member's_sign": {"agree": 2, "disagree": 0}, "on_each_pair's_order": {"agree": 1, "disagree": 0}}, "all methods": {"on_each_member's_sign": {"agree": 2, "disagree": 0}, "on_each_pair's_order": {"agree": 1, "disagree": 0}}, "HSE06-D3(BJ) against r²SCAN+rVV10": {"on_each_member's_sign": {"agree": 2, "disagree": 0}, "on_each_pair's_order": {"agree": 1, "disagree": 0}, "mean_difference": 0.095, "mean_absolute_difference_as_percent_of_the_mean_size": 3.5, "mean_absolute_difference_in_changes_between_members_as_percent_of_their_mean_size": 2.9}, "rev-vdW-DF2 against r²SCAN+rVV10": {"on_each_member's_sign": {"agree": 2, "disagree": 0}, "on_each_pair's_order": {"agree": 1, "disagree": 0}, "mean_difference": -0.09, "mean_absolute_difference_as_percent_of_the_mean_size": 3.3, "mean_absolute_difference_in_changes_between_members_as_percent_of_their_mean_size": 0.0}, "RPBE against r²SCAN+rVV10": {"on_each_member's_sign": {"agree": 2, "disagree": 0}, "on_each_pair's_order": {"agree": 1, "disagree": 0}, "mean_difference": -0.66, "mean_absolute_difference_as_percent_of_the_mean_size": 24.4, "mean_absolute_difference_in_changes_between_members_as_percent_of_their_mean_size": 0.0}}}, {"quantity": "the reaction energy, in eV", "methods_and_checks": [{"for": ["at two neighbouring atoms of a step's edge (Ge–Br and Ge–H)"], "about": "Plane-wave PAW DFT on slabs in the DFT code, with no zero-point terms. A learned potential proposed the structures, r²SCAN+rVV10 converged them, and any other method is a single point on those. This sort of step missed our check against measurements. Against 6 measured barriers to the desorption of H₂ from Si, Ge and diamond, and of HCl and HBr from Ge, with zero-point terms added and the lowest of our mechanisms for each, r²SCAN+rVV10 was off by 0.33 eV on average (15% of their mean size), and too high in 4. On the same structures the error was 0.34 eV (15%) in HSE06-D3(BJ), 0.43 eV (19%) in rev-vdW-DF2, 0.49 eV (21%) in RPBE. Of 8 differences over 0.3 eV between those cases, r²SCAN+rVV10 had the right sign in 8, and was off by 0.63 eV (39%) on average. Most of the references rest on desorption peaks with an assumed prefactor, and are uncertain by about 15%. The largest misses, on diamond, are each for one mechanism. RPBE has no dispersion term, so can put a state that dispersion binds, as it does a large adsorbed molecule, far too high. The methods' agreement is therefore also counted without it. A value “on a cluster” is a hybrid's on the slab, corrected to the named method on a cluster that is cut from it, and so isn't independent of that hybrid's."}, {"for": ["at two neighbouring atoms of a step's edge (Si–Br and Ge–H)", "at two neighbouring atoms of a step's edge (Si–Br and Si–H)"], "about": "Plane-wave PAW DFT on slabs in the DFT code, with no zero-point terms. A learned potential proposed the structures, r²SCAN+rVV10 converged them, and any other method is a single point on those. This sort of step missed our check against measurements. Against 6 measured barriers to the desorption of H₂ from Si, Ge and diamond, and of HCl and HBr from Ge, with zero-point terms added and the lowest of our mechanisms for each, r²SCAN+rVV10 was off by 0.33 eV on average (15% of their mean size), and too high in 4. On the same structures the error was 0.34 eV (15%) in HSE06-D3(BJ), 0.43 eV (19%) in rev-vdW-DF2, 0.49 eV (21%) in RPBE. Of 8 differences over 0.3 eV between those cases, r²SCAN+rVV10 had the right sign in 8, and was off by 0.63 eV (39%) on average. Most of the references rest on desorption peaks with an assumed prefactor, and are uncertain by about 15%. The largest misses, on diamond, are each for one mechanism. RPBE has no dispersion term, so can put a state that dispersion binds, as it does a large adsorbed molecule, far too high. The methods' agreement is therefore also counted without it."}], "members": [{"member": "at two neighbouring atoms of a step's edge (Ge–Br and Ge–H)", "note": "Its own record lists a doubt.", "r²SCAN+rVV10": 2.54, "HSE06-D3(BJ)": 2.64, "rev-vdW-DF2": 2.45, "RPBE": 1.88}, {"member": "at two neighbouring atoms of a step's edge (Si–Br and Ge–H)", "note": "Its own record lists a doubt.", "r²SCAN+rVV10": 2.88, "HSE06-D3(BJ)": 2.97, "rev-vdW-DF2": 2.79, "RPBE": 2.22}, {"member": "at two neighbouring atoms of a step's edge (Si–Br and Si–H)", "note": "Its own record lists a doubt.", "r²SCAN+rVV10": 3.15, "HSE06-D3(BJ)": 3.22, "rev-vdW-DF2": 3.1, "RPBE": 2.53}], "agreement": {"margin": 0.03, "all methods but RPBE": {"on_each_member's_sign": {"agree": 3, "disagree": 0}, "on_each_pair's_order": {"agree": 3, "disagree": 0}}, "all methods": {"on_each_member's_sign": {"agree": 3, "disagree": 0}, "on_each_pair's_order": {"agree": 3, "disagree": 0}}, "HSE06-D3(BJ) against r²SCAN+rVV10": {"on_each_member's_sign": {"agree": 3, "disagree": 0}, "on_each_pair's_order": {"agree": 3, "disagree": 0}, "mean_difference": 0.0867, "mean_absolute_difference_as_percent_of_the_mean_size": 3.0, "mean_absolute_difference_in_changes_between_members_as_percent_of_their_mean_size": 4.9}, "rev-vdW-DF2 against r²SCAN+rVV10": {"on_each_member's_sign": {"agree": 3, "disagree": 0}, "on_each_pair's_order": {"agree": 3, "disagree": 0}, "mean_difference": -0.0767, "mean_absolute_difference_as_percent_of_the_mean_size": 2.7, "mean_absolute_difference_in_changes_between_members_as_percent_of_their_mean_size": 6.6}, "RPBE against r²SCAN+rVV10": {"on_each_member's_sign": {"agree": 3, "disagree": 0}, "on_each_pair's_order": {"agree": 3, "disagree": 0}, "mean_difference": -0.647, "mean_absolute_difference_as_percent_of_the_mean_size": 22.6, "mean_absolute_difference_in_changes_between_members_as_percent_of_their_mean_size": 6.6}}}]}